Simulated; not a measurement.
{"material": "monolayer ZrSe₃ on TaC(100)", "family": "contacts to monolayer semiconductors", "design": {"channel": "ZrSe3", "contact": "TaC", "face": null}, "system": "monolayer ZrSe₃ on TaC(100)", "channel": "ZrSe₃", "contact": "TaC", "contact_structure": "rock salt", "contact_face": "(100)", "method": "One unstrained sheet on a slab of the contact, relaxed in r²SCAN+rVV10 by our DFT code, with 0.1 eV of Gaussian smearing, from a structure that the learned potential PET-MAD had chosen and relaxed. The free sheet's HSE06 band edges, with spin–orbit shifts from r²SCAN in VASP, are placed by the electrostatic potential at the sheet's innermost atoms. The values are the cells' weighted mean.", "check_against_measurements": {"summary": "Against published spectra of 18 monolayers on clean conductors (such as those of Bruix et al.), hole barriers were 0.20 eV off (root mean square, and 0.64 at worst), and the change from one channel to another 0.13 eV off, while three monolayer transistors' electron barriers (Xing et al. and Liu et al.) were 0.16 to 0.63 eV under the calculated ones. The change from one contact to another is much less sure: in those spectra it was 0.23 eV off, no better than predicting no change (0.20), and in devices, mostly of thicker flakes that were calculated as one sheet, it was 0.34 eV off against 0.42, a gain that rests on one laboratory's series, with only 5 of 14 large calculated changes measured at half their size or more. One more measured contact gave no result, as its relaxation didn't settle. A later comparison, with one spectrum each of MoSSe, WSSe, PtTe₂, phosphorene, arsenene and PbI₂ (such as that of Sakano et al.), was worse: their hole barriers were 0.38 eV off (0.73 for phosphorene), and a change of channel 0.41 eV, against 0.73 for predicting none. Beyond those, only the dichalcogenides of Mo and W, PtSe₂, InSe and GaSe were compared. The other properties, the metallic compounds and most of the other contacts weren't.", "properties": {"electron barrier": {"bar": "missed, with an error of 0.23 eV in a change of contact in spectra, against 0.20 for predicting no change, though it met the bar in devices and, over all the spectra, for a change of channel", "least_change_taken_as_resolved": "0.45 eV"}, "hole barrier": {"bar": "missed, with an error of 0.23 eV in a change of contact in spectra, against 0.20 for predicting no change, though it met the bar in devices and, over all the spectra, for a change of channel", "least_change_taken_as_resolved": "0.45 eV"}}, "failed": {"a barrier's change between two contacts, against spectra": "an error in a change of 0.23 eV, against a bar of 0.40 and 0.20 for predicting no change, though it beat that against devices"}}, "limits": "This is an ideal, clean and static contact to an undoped sheet, unlike a metal that is evaporated straight onto one. The free sheet's edges are moved rigidly, which leaves out the contact's screening of the gap and the mixing of their states. Barriers read from transistors can be far lower. Only pure Fe, Co and Ni have spin, and no charge density wave is looked for, though a contact's free top layer can relax into one. The sheet can shift one thin slab's work function by up to about 0.3 eV.", "caution": "Some of these results are doubtful; see the notes after them.", "definitions": "The electron barrier is the sheet's conduction edge less the Fermi level, and the hole barrier the Fermi level less its valence edge. The spacing is between the two facing planes of atoms. The work of separation parts the two without letting either relax.", "free_sheet": {"structure": "ZrSe₃ type", "lattice_A": [3.761, 5.448], "ionisation_energy_eV": 5.752, "electron_affinity_eV": 4.528}, "values": {"electron_barrier_eV": 0.335, "hole_barrier_eV": 0.889, "work_function_of_slab_underside_eV": 3.632, "vacuum_level_change_on_adding_sheet_eV": 1.352, "rigid_work_of_separation_J_per_m2": 1.403, "spacing_between_outer_planes_A": 2.877}, "cells": [{"contact_thickness": "4 planes", "contact_strains": [-0.0064, -0.0404], "area_A2": 122.95, "weight": 0.5, "values": {"electron_barrier_eV": 0.286, "hole_barrier_eV": 0.938, "work_function_of_slab_underside_eV": 3.637, "vacuum_level_change_on_adding_sheet_eV": 1.334, "rigid_work_of_separation_J_per_m2": 1.452, "spacing_between_outer_planes_A": 2.866}, "largest_force_eV_per_A": 0.021, "structure_from_learned_potential": {"cell_A": [[0.0, 10.897, 0.0], [-11.283, 0.0, 0.0], [0.0, 0.0, 29.954]], "symbols": ["Zr", "Zr", "Se", "Se", "Se", "Se", "Se", "Se", "Zr", "Zr", "Se", "Se", "Se", "Se", "Se", "Se", "Zr", "Zr", "Se", "Se", "Se", "Se", "Se", "Se", "Zr", "Zr", "Se", "Se", "Se", "Se", "Se", "Se", "Zr", "Zr", "Se", "Se", "Se", "Se", "Se", "Se", "Zr", "Zr", "Se", "Se", "Se", "Se", "Se", "Se", "Ta", "Ta", "Ta", "Ta", "Ta", "Ta", "Ta", "Ta", "Ta", "Ta", "Ta", "Ta", "Ta", "C", "C", "C", "C", "C", "C", "C", "C", "C", "C", "C", "C", "C", "Ta", "Ta", "Ta", "Ta", "Ta", "Ta", "Ta", "Ta", "Ta", "Ta", "Ta", "Ta", "Ta", "C", "C", "C", "C", "C", "C", "C", "C", "C", "C", "C", "C", "C", "Ta", "Ta", "Ta", "Ta", "Ta", "Ta", "Ta", "Ta", "Ta", "Ta", "Ta", "Ta", "Ta", "C", "C", "C", "C", "C", "C", "C", "C", "C", "C", "C", "C", "C", "Ta", "Ta", "Ta", "Ta", "Ta", "Ta", "Ta", "Ta", "Ta", "Ta", "Ta", "Ta", "Ta", "C", "C", "C", "C", "C", "C", "C", "C", "C", "C", "C", "C", "C"], "positions_A": [[-9.102, 0.442, 21.309], [-7.223, 3.162, 18.339], [-9.177, 1.931, 16.602], [-7.229, 1.612, 22.95], [-9.003, 4.594, 16.861], [-7.219, 4.709, 22.934], [-9.128, 3.17, 20.282], [-7.198, 5.896, 19.354], [-9.103, 5.891, 21.316], [-7.222, 8.604, 18.261], [-9.191, 7.197, 16.871], [-7.218, 7.06, 22.95], [-9.031, 9.844, 16.606], [-7.222, 10.156, 22.937], [-9.077, 8.616, 20.286], [-7.239, 11.331, 19.312], [-5.348, 0.442, 21.316], [-3.471, 3.162, 18.301], [-5.378, 1.804, 16.847], [-3.46, 1.611, 22.954], [-5.33, 4.408, 16.697], [-3.456, 4.704, 22.934], [-5.334, 3.167, 20.304], [-3.459, 5.896, 19.29], [-5.331, 5.89, 21.311], [-3.45, 8.632, 18.298], [-5.478, 7.28, 16.617], [-3.464, 7.058, 22.953], [-5.172, 10.007, 16.692], [-3.462, 10.157, 22.936], [-5.348, 8.618, 20.258], [-3.463, 11.344, 19.37], [-1.573, 0.444, 21.316], [0.303, 3.184, 18.254], [-1.745, 1.779, 16.699], [0.301, 1.612, 22.954], [-1.448, 4.5, 16.616], [0.296, 4.705, 22.931], [-1.569, 3.166, 20.256], [0.275, 5.895, 19.349], [-1.589, 5.889, 21.31], [0.302, 8.629, 18.342], [-1.593, 7.397, 16.673], [0.295, 7.056, 22.951], [-1.538, 10.002, 16.869], [0.307, 10.155, 22.932], [-1.59, 8.618, 20.304], [0.321, 11.355, 19.315], [-6.927, 0.845, 13.711], [-9.536, 2.495, 13.815], [-0.012, -0.01, 13.712], [-2.577, 1.679, 13.786], [-5.211, 3.364, 13.809], [-7.834, 5.018, 13.735], [-10.388, 6.714, 13.731], [-0.871, 4.204, 13.816], [-3.47, 5.865, 13.702], [-6.066, 7.532, 13.815], [-8.685, 9.24, 13.814], [-1.726, 8.367, 13.81], [-4.358, 10.056, 13.79], [-8.227, 7.121, 13.909], [-10.855, 8.799, 13.92], [-1.294, 6.277, 13.846], [-3.887, 7.959, 13.902], [-6.531, 9.643, 13.896], [-9.112, 0.419, 13.842], [-0.409, 2.089, 13.892], [-2.185, 10.479, 13.888], [-4.755, 1.253, 13.882], [-7.367, 2.935, 13.919], [-9.997, 4.612, 13.908], [-3.053, 3.773, 13.907], [-5.647, 5.456, 13.847], [-6.51, 9.639, 11.548], [-9.113, 0.419, 11.548], [-10.849, 8.801, 11.548], [-2.17, 10.477, 11.548], [-4.774, 1.257, 11.548], [-7.378, 2.934, 11.548], [-9.981, 4.61, 11.548], [-0.434, 2.096, 11.548], [-3.038, 3.772, 11.548], [-5.642, 5.448, 11.548], [-8.245, 7.125, 11.548], [-1.302, 6.286, 11.548], [-3.906, 7.963, 11.548], [-7.812, 5.029, 11.654], [-10.415, 6.706, 11.654], [-0.868, 4.191, 11.654], [-3.472, 5.867, 11.654], [-6.076, 7.544, 11.654], [-8.679, 9.22, 11.654], [0.0, 0.0, 11.654], [-1.736, 8.382, 11.654], [-4.34, 10.058, 11.654], [-6.944, 0.838, 11.654], [-9.547, 2.515, 11.654], [-2.604, 1.676, 11.654], [-5.208, 3.353, 11.654], [-6.076, 7.544, 9.43], [-8.679, 9.22, 9.43], [-10.415, 6.706, 9.43], [-1.736, 8.382, 9.43], [-4.34, 10.058, 9.43], [-6.944, 0.838, 9.43], [-9.547, 2.515, 9.43], [-11.283, 0.0, 9.43], [-2.604, 1.676, 9.43], [-5.208, 3.353, 9.43], [-7.812, 5.029, 9.43], [-0.868, 4.191, 9.43], [-3.472, 5.867, 9.43], [-7.378, 2.934, 9.301], [-9.981, 4.61, 9.301], [-0.434, 2.096, 9.301], [-3.038, 3.772, 9.301], [-5.642, 5.448, 9.301], [-8.245, 7.125, 9.301], [-10.849, 8.801, 9.301], [-1.302, 6.286, 9.301], [-3.906, 7.963, 9.301], [-6.51, 9.639, 9.301], [-9.113, 0.419, 9.301], [-2.17, 10.477, 9.301], [-4.774, 1.257, 9.301], [-5.642, 5.448, 7.242], [-8.245, 7.125, 7.242], [-9.981, 4.61, 7.242], [-1.302, 6.286, 7.242], [-3.906, 7.963, 7.242], [-6.51, 9.639, 7.242], [-9.113, 0.419, 7.242], [-10.849, 8.801, 7.242], [-2.17, 10.477, 7.242], [-4.774, 1.257, 7.242], [-7.378, 2.934, 7.242], [-0.434, 2.096, 7.242], [-3.038, 3.772, 7.242], [-6.944, 0.838, 7.0], [-9.547, 2.515, 7.0], [0.0, 0.0, 7.0], [-2.604, 1.676, 7.0], [-5.208, 3.353, 7.0], [-7.812, 5.029, 7.0], [-10.415, 6.706, 7.0], [-0.868, 4.191, 7.0], [-3.472, 5.867, 7.0], [-6.076, 7.544, 7.0], [-8.679, 9.22, 7.0], [-1.736, 8.382, 7.0], [-4.34, 10.058, 7.0]]}, "structure_after_dft": {"cell_A": [[0.0, 10.897, 0.0], [-11.283, 0.0, 0.0], [0.0, 0.0, 29.954]], "symbols": ["Zr", "Zr", "Se", "Se", "Se", "Se", "Se", "Se", "Zr", "Zr", "Se", "Se", "Se", "Se", "Se", "Se", "Zr", "Zr", "Se", "Se", "Se", "Se", "Se", "Se", "Zr", "Zr", "Se", "Se", "Se", "Se", "Se", "Se", "Zr", "Zr", "Se", "Se", "Se", "Se", "Se", "Se", "Zr", "Zr", "Se", "Se", "Se", "Se", "Se", "Se", "Ta", "Ta", "Ta", "Ta", "Ta", "Ta", "Ta", "Ta", "Ta", "Ta", "Ta", "Ta", "Ta", "C", "C", "C", "C", "C", "C", "C", "C", "C", "C", "C", "C", "C", "Ta", "Ta", "Ta", "Ta", "Ta", "Ta", "Ta", "Ta", "Ta", "Ta", "Ta", "Ta", "Ta", "C", "C", "C", "C", "C", "C", "C", "C", "C", "C", "C", "C", "C", "Ta", "Ta", "Ta", "Ta", "Ta", "Ta", "Ta", "Ta", "Ta", "Ta", "Ta", "Ta", "Ta", "C", "C", "C", "C", "C", "C", "C", "C", "C", "C", "C", "C", "C", "Ta", "Ta", "Ta", "Ta", "Ta", "Ta", "Ta", "Ta", "Ta", "Ta", "Ta", "Ta", "Ta", "C", "C", "C", "C", "C", "C", "C", "C", "C", "C", "C", "C", "C"], "positions_A": [[-9.101, 0.445, 21.258], [-7.22, 3.164, 18.301], [-9.176, 1.907, 16.602], [-7.225, 1.633, 22.869], [-8.984, 4.594, 16.81], [-7.217, 4.711, 22.866], [-9.123, 3.167, 20.244], [-7.199, 5.897, 19.29], [-9.102, 5.893, 21.249], [-7.233, 8.596, 18.222], [-9.212, 7.192, 16.819], [-7.223, 7.081, 22.866], [-9.032, 9.87, 16.605], [-7.219, 10.157, 22.878], [-9.08, 8.62, 20.248], [-7.24, 11.328, 19.264], [-5.348, 0.441, 21.255], [-3.481, 3.156, 18.272], [-5.397, 1.801, 16.822], [-3.463, 1.632, 22.867], [-5.317, 4.416, 16.674], [-3.459, 4.705, 22.87], [-5.336, 3.172, 20.268], [-3.459, 5.894, 19.243], [-5.332, 5.899, 21.253], [-3.438, 8.633, 18.267], [-5.464, 7.276, 16.608], [-3.462, 7.082, 22.87], [-5.179, 10.004, 16.681], [-3.458, 10.156, 22.868], [-5.349, 8.618, 20.216], [-3.462, 11.341, 19.307], [-1.572, 0.448, 21.254], [0.312, 3.188, 18.218], [-1.739, 1.777, 16.694], [0.299, 1.63, 22.878], [-1.463, 4.502, 16.605], [0.302, 4.706, 22.867], [-1.569, 3.168, 20.217], [0.277, 5.889, 19.288], [-1.588, 5.887, 21.253], [0.302, 8.622, 18.303], [-1.605, 7.379, 16.658], [0.296, 7.075, 22.865], [-1.516, 9.997, 16.833], [0.305, 10.155, 22.87], [-1.586, 8.614, 20.267], [0.322, 11.355, 19.268], [-6.93, 0.849, 13.744], [-9.549, 2.492, 13.833], [-0.015, -0.011, 13.747], [-2.594, 1.679, 13.814], [-5.211, 3.367, 13.834], [-7.831, 5.017, 13.778], [-10.396, 6.718, 13.774], [-0.868, 4.205, 13.832], [-3.473, 5.867, 13.734], [-6.076, 7.531, 13.832], [-8.679, 9.244, 13.832], [-1.733, 8.365, 13.833], [-4.349, 10.058, 13.818], [-8.232, 7.123, 13.884], [-10.854, 8.8, 13.898], [-1.297, 6.28, 13.828], [-3.894, 7.962, 13.882], [-6.525, 9.642, 13.873], [-9.114, 0.42, 13.826], [-0.419, 2.093, 13.874], [-2.181, 10.479, 13.87], [-4.764, 1.255, 13.866], [-7.372, 2.935, 13.898], [-9.996, 4.611, 13.883], [-3.05, 3.772, 13.884], [-5.647, 5.455, 13.83], [-6.51, 9.639, 11.572], [-9.113, 0.419, 11.572], [-10.849, 8.801, 11.572], [-2.17, 10.477, 11.572], [-4.774, 1.257, 11.572], [-7.378, 2.934, 11.572], [-9.981, 4.61, 11.572], [-0.434, 2.096, 11.572], [-3.038, 3.772, 11.572], [-5.642, 5.448, 11.572], [-8.245, 7.125, 11.572], [-1.302, 6.286, 11.572], [-3.906, 7.963, 11.572], [-7.812, 5.029, 11.692], [-10.415, 6.706, 11.692], [-0.868, 4.191, 11.692], [-3.472, 5.867, 11.692], [-6.076, 7.544, 11.692], [-8.679, 9.22, 11.692], [0.0, 0.0, 11.692], [-1.736, 8.382, 11.692], [-4.34, 10.058, 11.692], [-6.944, 0.838, 11.692], [-9.547, 2.515, 11.692], [-2.604, 1.676, 11.692], [-5.208, 3.353, 11.692], [-6.076, 7.544, 9.475], [-8.679, 9.22, 9.475], [-10.415, 6.706, 9.475], [-1.736, 8.382, 9.475], [-4.34, 10.058, 9.475], [-6.944, 0.838, 9.475], [-9.547, 2.515, 9.475], [-11.283, 0.0, 9.475], [-2.604, 1.676, 9.475], [-5.208, 3.353, 9.475], [-7.812, 5.029, 9.475], [-0.868, 4.191, 9.475], [-3.472, 5.867, 9.475], [-7.378, 2.934, 9.322], [-9.981, 4.61, 9.322], [-0.434, 2.096, 9.322], [-3.038, 3.772, 9.322], [-5.642, 5.448, 9.322], [-8.245, 7.125, 9.322], [-10.849, 8.801, 9.322], [-1.302, 6.286, 9.322], [-3.906, 7.963, 9.322], [-6.51, 9.639, 9.322], [-9.113, 0.419, 9.322], [-2.17, 10.477, 9.322], [-4.774, 1.257, 9.322], [-5.642, 5.448, 7.27], [-8.245, 7.125, 7.27], [-9.981, 4.61, 7.27], [-1.302, 6.286, 7.27], [-3.906, 7.963, 7.27], [-6.51, 9.639, 7.27], [-9.113, 0.419, 7.27], [-10.849, 8.801, 7.27], [-2.17, 10.477, 7.27], [-4.774, 1.257, 7.27], [-7.378, 2.934, 7.27], [-0.434, 2.096, 7.27], [-3.038, 3.772, 7.27], [-6.944, 0.838, 7.059], [-9.547, 2.515, 7.059], [0.0, 0.0, 7.059], [-2.604, 1.676, 7.059], [-5.208, 3.353, 7.059], [-7.812, 5.029, 7.059], [-10.415, 6.706, 7.059], [-0.868, 4.191, 7.059], [-3.472, 5.867, 7.059], [-6.076, 7.544, 7.059], [-8.679, 9.22, 7.059], [-1.736, 8.382, 7.059], [-4.34, 10.058, 7.059]]}}, {"contact_thickness": "5 planes", "contact_strains": [-0.0064, -0.0404], "area_A2": 122.95, "weight": 0.5, "values": {"electron_barrier_eV": 0.384, "hole_barrier_eV": 0.839, "work_function_of_slab_underside_eV": 3.627, "vacuum_level_change_on_adding_sheet_eV": 1.37, "rigid_work_of_separation_J_per_m2": 1.354, "spacing_between_outer_planes_A": 2.887}, "largest_force_eV_per_A": 0.005, "structure_from_learned_potential": {"cell_A": [[0.0, 10.897, 0.0], [-11.283, 0.0, 0.0], [0.0, 0.0, 32.206]], "symbols": ["Zr", "Zr", "Se", "Se", "Se", "Se", "Se", "Se", "Zr", "Zr", "Se", "Se", "Se", "Se", "Se", "Se", "Zr", "Zr", "Se", "Se", "Se", "Se", "Se", "Se", "Zr", "Zr", "Se", "Se", "Se", "Se", "Se", "Se", "Zr", "Zr", "Se", "Se", "Se", "Se", "Se", "Se", "Zr", "Zr", "Se", "Se", "Se", "Se", "Se", "Se", "Ta", "Ta", "Ta", "Ta", "Ta", "Ta", "Ta", "Ta", "Ta", "Ta", "Ta", "Ta", "Ta", "C", "C", "C", "C", "C", "C", "C", "C", "C", "C", "C", "C", "C", "Ta", "Ta", "Ta", "Ta", "Ta", "Ta", "Ta", "Ta", "Ta", "Ta", "Ta", "Ta", "Ta", "C", "C", "C", "C", "C", "C", "C", "C", "C", "C", "C", "C", "C", "Ta", "Ta", "Ta", "Ta", "Ta", "Ta", "Ta", "Ta", "Ta", "Ta", "Ta", "Ta", "Ta", "C", "C", "C", "C", "C", "C", "C", "C", "C", "C", "C", "C", "C", "Ta", "Ta", "Ta", "Ta", "Ta", "Ta", "Ta", "Ta", "Ta", "Ta", "Ta", "Ta", "Ta", "C", "C", "C", "C", "C", "C", "C", "C", "C", "C", "C", "C", "C", "Ta", "Ta", "Ta", "Ta", "Ta", "Ta", "Ta", "Ta", "Ta", "Ta", "Ta", "Ta", "Ta", "C", "C", "C", "C", "C", "C", "C", "C", "C", "C", "C", "C", "C"], "positions_A": [[-9.104, 0.439, 23.56], [-7.227, 3.159, 20.59], [-9.178, 1.929, 18.855], [-7.231, 1.609, 25.201], [-9.01, 4.592, 19.116], [-7.221, 4.706, 25.186], [-9.131, 3.166, 22.533], [-7.2, 5.894, 21.606], [-9.105, 5.888, 23.568], [-7.224, 8.602, 20.512], [-9.192, 7.194, 19.123], [-7.22, 7.057, 25.203], [-9.033, 9.842, 18.858], [-7.224, 10.152, 25.188], [-9.079, 8.613, 22.536], [-7.241, 11.329, 21.563], [-5.35, 0.439, 23.568], [-3.473, 3.159, 20.552], [-5.38, 1.804, 19.097], [-3.462, 1.608, 25.206], [-5.334, 4.409, 18.951], [-3.459, 4.701, 25.186], [-5.336, 3.164, 22.554], [-3.461, 5.892, 21.543], [-5.334, 5.887, 23.564], [-3.453, 8.628, 20.55], [-5.478, 7.278, 18.871], [-3.466, 7.055, 25.206], [-5.176, 10.006, 18.945], [-3.464, 10.153, 25.188], [-5.35, 8.614, 22.51], [-3.465, 11.341, 21.621], [-1.576, 0.44, 23.568], [0.3, 3.18, 20.506], [-1.747, 1.773, 18.951], [0.299, 1.608, 25.206], [-1.451, 4.496, 18.869], [0.294, 4.702, 25.184], [-1.572, 3.163, 22.508], [0.273, 5.892, 21.602], [-1.591, 5.885, 23.562], [0.299, 8.626, 20.593], [-1.594, 7.39, 18.929], [0.294, 7.054, 25.204], [-1.543, 9.995, 19.118], [0.305, 10.152, 25.183], [-1.592, 8.614, 22.555], [0.318, 11.352, 21.566], [-6.926, 0.844, 15.956], [-9.536, 2.495, 16.069], [-0.012, -0.011, 15.958], [-2.576, 1.678, 16.039], [-5.211, 3.364, 16.064], [-7.834, 5.018, 15.982], [-10.386, 6.713, 15.98], [-0.871, 4.203, 16.069], [-3.47, 5.865, 15.947], [-6.066, 7.531, 16.068], [-8.686, 9.24, 16.068], [-1.726, 8.367, 16.064], [-4.36, 10.056, 16.042], [-8.226, 7.12, 16.164], [-10.855, 8.798, 16.178], [-1.294, 6.277, 16.105], [-3.887, 7.958, 16.16], [-6.532, 9.644, 16.154], [-9.112, 0.419, 16.101], [-0.408, 2.088, 16.149], [-2.185, 10.479, 16.142], [-4.754, 1.252, 16.137], [-7.367, 2.934, 16.177], [-9.998, 4.612, 16.164], [-3.054, 3.773, 16.164], [-5.647, 5.456, 16.105], [-6.51, 9.639, 13.82], [-9.113, 0.419, 13.82], [-10.849, 8.801, 13.82], [-2.17, 10.477, 13.82], [-4.774, 1.257, 13.82], [-7.378, 2.934, 13.82], [-9.981, 4.61, 13.82], [-0.434, 2.096, 13.82], [-3.038, 3.772, 13.82], [-5.642, 5.448, 13.82], [-8.245, 7.125, 13.82], [-1.302, 6.286, 13.82], [-3.906, 7.963, 13.82], [-7.812, 5.029, 13.881], [-10.415, 6.706, 13.881], [-0.868, 4.191, 13.881], [-3.472, 5.867, 13.881], [-6.076, 7.544, 13.881], [-8.679, 9.22, 13.881], [0.0, 0.0, 13.881], [-1.736, 8.382, 13.881], [-4.34, 10.058, 13.881], [-6.944, 0.838, 13.881], [-9.547, 2.515, 13.881], [-2.604, 1.676, 13.881], [-5.208, 3.353, 13.881], [-6.076, 7.544, 11.607], [-8.679, 9.22, 11.607], [-10.415, 6.706, 11.607], [-1.736, 8.382, 11.607], [-4.34, 10.058, 11.607], [-6.944, 0.838, 11.607], [-9.547, 2.515, 11.607], [-11.283, 0.0, 11.607], [-2.604, 1.676, 11.607], [-5.208, 3.353, 11.607], [-7.812, 5.029, 11.607], [-0.868, 4.191, 11.607], [-3.472, 5.867, 11.607], [-7.378, 2.934, 11.603], [-9.981, 4.61, 11.603], [-0.434, 2.096, 11.603], [-3.038, 3.772, 11.603], [-5.642, 5.448, 11.603], [-8.245, 7.125, 11.603], [-10.849, 8.801, 11.603], [-1.302, 6.286, 11.603], [-3.906, 7.963, 11.603], [-6.51, 9.639, 11.603], [-9.113, 0.419, 11.603], [-2.17, 10.477, 11.603], [-4.774, 1.257, 11.603], [-5.642, 5.448, 9.409], [-8.245, 7.125, 9.409], [-9.981, 4.61, 9.409], [-1.302, 6.286, 9.409], [-3.906, 7.963, 9.409], [-6.51, 9.639, 9.409], [-9.113, 0.419, 9.409], [-10.849, 8.801, 9.409], [-2.17, 10.477, 9.409], [-4.774, 1.257, 9.409], [-7.378, 2.934, 9.409], [-0.434, 2.096, 9.409], [-3.038, 3.772, 9.409], [-6.944, 0.838, 9.326], [-9.547, 2.515, 9.326], [0.0, 0.0, 9.326], [-2.604, 1.676, 9.326], [-5.208, 3.353, 9.326], [-7.812, 5.029, 9.326], [-10.415, 6.706, 9.326], [-0.868, 4.191, 9.326], [-3.472, 5.867, 9.326], [-6.076, 7.544, 9.326], [-8.679, 9.22, 9.326], [-1.736, 8.382, 9.326], [-4.34, 10.058, 9.326], [-5.208, 3.353, 7.247], [-7.812, 5.029, 7.247], [-9.547, 2.515, 7.247], [-0.868, 4.191, 7.247], [-3.472, 5.867, 7.247], [-6.076, 7.544, 7.247], [-8.679, 9.22, 7.247], [-10.415, 6.706, 7.247], [-1.736, 8.382, 7.247], [-4.34, 10.058, 7.247], [-6.944, 0.838, 7.247], [0.0, 0.0, 7.247], [-2.604, 1.676, 7.247], [-6.51, 9.639, 7.0], [-9.113, 0.419, 7.0], [-10.849, 8.801, 7.0], [-2.17, 10.477, 7.0], [-4.774, 1.257, 7.0], [-7.378, 2.934, 7.0], [-9.981, 4.61, 7.0], [-0.434, 2.096, 7.0], [-3.038, 3.772, 7.0], [-5.642, 5.448, 7.0], [-8.245, 7.125, 7.0], [-1.302, 6.286, 7.0], [-3.906, 7.963, 7.0]]}, "structure_after_dft": {"cell_A": [[0.0, 10.897, 0.0], [-11.283, 0.0, 0.0], [0.0, 0.0, 32.206]], "symbols": ["Zr", "Zr", "Se", "Se", "Se", "Se", "Se", "Se", "Zr", "Zr", "Se", "Se", "Se", "Se", "Se", "Se", "Zr", "Zr", "Se", "Se", "Se", "Se", "Se", "Se", "Zr", "Zr", "Se", "Se", "Se", "Se", "Se", "Se", "Zr", "Zr", "Se", "Se", "Se", "Se", "Se", "Se", "Zr", "Zr", "Se", "Se", "Se", "Se", "Se", "Se", "Ta", "Ta", "Ta", "Ta", "Ta", "Ta", "Ta", "Ta", "Ta", "Ta", "Ta", "Ta", "Ta", "C", "C", "C", "C", "C", "C", "C", "C", "C", "C", "C", "C", "C", "Ta", "Ta", "Ta", "Ta", "Ta", "Ta", "Ta", "Ta", "Ta", "Ta", "Ta", "Ta", "Ta", "C", "C", "C", "C", "C", "C", "C", "C", "C", "C", "C", "C", "C", "Ta", "Ta", "Ta", "Ta", "Ta", "Ta", "Ta", "Ta", "Ta", "Ta", "Ta", "Ta", "Ta", "C", "C", "C", "C", "C", "C", "C", "C", "C", "C", "C", "C", "C", "Ta", "Ta", "Ta", "Ta", "Ta", "Ta", "Ta", "Ta", "Ta", "Ta", "Ta", "Ta", "Ta", "C", "C", "C", "C", "C", "C", "C", "C", "C", "C", "C", "C", "C", "Ta", "Ta", "Ta", "Ta", "Ta", "Ta", "Ta", "Ta", "Ta", "Ta", "Ta", "Ta", "Ta", "C", "C", "C", "C", "C", "C", "C", "C", "C", "C", "C", "C", "C"], "positions_A": [[-9.104, 0.439, 23.524], [-7.217, 3.151, 20.566], [-9.169, 1.911, 18.865], [-7.228, 1.624, 25.138], [-8.985, 4.561, 19.065], [-7.22, 4.709, 25.134], [-9.122, 3.16, 22.514], [-7.203, 5.89, 21.553], [-9.104, 5.887, 23.511], [-7.235, 8.592, 20.491], [-9.218, 7.21, 19.072], [-7.226, 7.073, 25.132], [-9.043, 9.856, 18.868], [-7.223, 10.154, 25.15], [-9.086, 8.614, 22.516], [-7.242, 11.319, 21.533], [-5.35, 0.435, 23.522], [-3.485, 3.152, 20.538], [-5.39, 1.787, 19.097], [-3.466, 1.622, 25.14], [-5.325, 4.398, 18.936], [-3.461, 4.703, 25.137], [-5.338, 3.166, 22.54], [-3.462, 5.888, 21.51], [-5.336, 5.893, 23.516], [-3.44, 8.623, 20.535], [-5.461, 7.285, 18.871], [-3.464, 7.072, 25.137], [-5.189, 9.974, 18.942], [-3.459, 10.153, 25.14], [-5.352, 8.611, 22.488], [-3.464, 11.335, 21.576], [-1.575, 0.443, 23.522], [0.309, 3.18, 20.489], [-1.736, 1.795, 18.95], [0.298, 1.621, 25.149], [-1.468, 4.482, 18.869], [0.3, 4.702, 25.133], [-1.572, 3.163, 22.489], [0.277, 5.883, 21.551], [-1.589, 5.882, 23.516], [0.294, 8.622, 20.567], [-1.601, 7.382, 18.924], [0.294, 7.066, 25.133], [-1.53, 9.992, 19.105], [0.303, 10.151, 25.138], [-1.588, 8.608, 22.539], [0.318, 11.351, 21.535], [-6.928, 0.853, 15.975], [-9.548, 2.491, 16.061], [-0.017, -0.016, 15.977], [-2.59, 1.682, 16.046], [-5.21, 3.368, 16.059], [-7.836, 5.012, 16.009], [-10.391, 6.723, 16.006], [-0.869, 4.204, 16.061], [-3.472, 5.867, 15.964], [-6.075, 7.533, 16.061], [-8.68, 9.244, 16.061], [-1.734, 8.365, 16.06], [-4.353, 10.054, 16.048], [-8.232, 7.125, 16.133], [-10.854, 8.8, 16.152], [-1.3, 6.281, 16.085], [-3.894, 7.962, 16.136], [-6.524, 9.642, 16.127], [-9.114, 0.42, 16.084], [-0.42, 2.094, 16.128], [-2.179, 10.476, 16.121], [-4.765, 1.258, 16.118], [-7.372, 2.935, 16.152], [-9.996, 4.61, 16.133], [-3.049, 3.773, 16.137], [-5.645, 5.454, 16.085], [-6.51, 9.639, 13.866], [-9.113, 0.419, 13.866], [-10.849, 8.801, 13.866], [-2.17, 10.477, 13.866], [-4.774, 1.257, 13.866], [-7.378, 2.934, 13.866], [-9.981, 4.61, 13.866], [-0.434, 2.096, 13.866], [-3.038, 3.772, 13.866], [-5.642, 5.448, 13.866], [-8.245, 7.125, 13.866], [-1.302, 6.286, 13.866], [-3.906, 7.963, 13.866], [-7.812, 5.029, 13.854], [-10.415, 6.706, 13.854], [-0.868, 4.191, 13.854], [-3.472, 5.867, 13.854], [-6.076, 7.544, 13.854], [-8.679, 9.22, 13.854], [0.0, 0.0, 13.854], [-1.736, 8.382, 13.854], [-4.34, 10.058, 13.854], [-6.944, 0.838, 13.854], [-9.547, 2.515, 13.854], [-2.604, 1.676, 13.854], [-5.208, 3.353, 13.854], [-6.076, 7.544, 11.606], [-8.679, 9.22, 11.606], [-10.415, 6.706, 11.606], [-1.736, 8.382, 11.606], [-4.34, 10.058, 11.606], [-6.944, 0.838, 11.606], [-9.547, 2.515, 11.606], [-11.283, 0.0, 11.606], [-2.604, 1.676, 11.606], [-5.208, 3.353, 11.606], [-7.812, 5.029, 11.606], [-0.868, 4.191, 11.606], [-3.472, 5.867, 11.606], [-7.378, 2.934, 11.608], [-9.981, 4.61, 11.608], [-0.434, 2.096, 11.608], [-3.038, 3.772, 11.608], [-5.642, 5.448, 11.608], [-8.245, 7.125, 11.608], [-10.849, 8.801, 11.608], [-1.302, 6.286, 11.608], [-3.906, 7.963, 11.608], [-6.51, 9.639, 11.608], [-9.113, 0.419, 11.608], [-2.17, 10.477, 11.608], [-4.774, 1.257, 11.608], [-5.642, 5.448, 9.371], [-8.245, 7.125, 9.371], [-9.981, 4.61, 9.371], [-1.302, 6.286, 9.371], [-3.906, 7.963, 9.371], [-6.51, 9.639, 9.371], [-9.113, 0.419, 9.371], [-10.849, 8.801, 9.371], [-2.17, 10.477, 9.371], [-4.774, 1.257, 9.371], [-7.378, 2.934, 9.371], [-0.434, 2.096, 9.371], [-3.038, 3.772, 9.371], [-6.944, 0.838, 9.36], [-9.547, 2.515, 9.36], [0.0, 0.0, 9.36], [-2.604, 1.676, 9.36], [-5.208, 3.353, 9.36], [-7.812, 5.029, 9.36], [-10.415, 6.706, 9.36], [-0.868, 4.191, 9.36], [-3.472, 5.867, 9.36], [-6.076, 7.544, 9.36], [-8.679, 9.22, 9.36], [-1.736, 8.382, 9.36], [-4.34, 10.058, 9.36], [-5.208, 3.353, 7.244], [-7.812, 5.029, 7.244], [-9.547, 2.515, 7.244], [-0.868, 4.191, 7.244], [-3.472, 5.867, 7.244], [-6.076, 7.544, 7.244], [-8.679, 9.22, 7.244], [-10.415, 6.706, 7.244], [-1.736, 8.382, 7.244], [-4.34, 10.058, 7.244], [-6.944, 0.838, 7.244], [0.0, 0.0, 7.244], [-2.604, 1.676, 7.244], [-6.51, 9.639, 7.024], [-9.113, 0.419, 7.024], [-10.849, 8.801, 7.024], [-2.17, 10.477, 7.024], [-4.774, 1.257, 7.024], [-7.378, 2.934, 7.024], [-9.981, 4.61, 7.024], [-0.434, 2.096, 7.024], [-3.038, 3.772, 7.024], [-5.642, 5.448, 7.024], [-8.245, 7.125, 7.024], [-1.302, 6.286, 7.024], [-3.906, 7.963, 7.024]]}}], "notes_on_the_results": {"notes": ["in the slab's own method the sheet's conduction edge lies at +0.07 eV from the Fermi level, so with 0.1 eV of smearing electrons enter that band and hold the Fermi level there; the electron barrier uses HSE06's edge with its spin–orbit shift, which lies at +0.26 eV from that one", "a bond in the sheet has changed by over 10%, so the barriers only say where the free sheet's edges would lie"]}, "run_times": ["starting structure from the learned potential PET-MAD, 2 runs (152 to 178 atoms): 79 to 121 s each on 16 vCPUs (AMD EPYC).", "r²SCAN+rVV10 relaxation in our DFT code, 2 runs (152 to 178 atoms): 461 to 1,290 s each on 60 vCPUs (AMD EPYC).", "r²SCAN+rVV10 single point in our DFT code, 2 runs (152 to 178 atoms): 347 to 364 s each on 60 vCPUs (AMD EPYC, Intel Xeon).", "r²SCAN+rVV10 single points on the whole and its two parts in our DFT code, 2 runs (152 to 178 atoms): 237 to 563 s each on 60 vCPUs (AMD EPYC, Intel Xeon)."]}